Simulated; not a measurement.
{"series": "Knocking atoms off diamond(111), with one H on each top C atom, along the normal", "what_changes": "the kicked atoms", "about": "These values are gathered from the members' own records, and the series may have further members that aren't given here. A pair of members is compared in the methods that have both. The methods disagree on it if two put it in opposite orders, each by more than any stated margin, and it's otherwise too close to tell if one is within that margin. Signs are counted likewise. A percentage is null where the mean size is within the margin. Agreement between methods doesn't show that they're right.", "quantities": [{"quantity": "the least kick that takes it off, in eV", "methods_and_checks": ["Molecular dynamics in r²SCAN in VASP, on few k-points, with each threshold found to within 3%. Where surfaces are compared, each has one site, chosen for its few bonds to the host, and beside a foreign atom if any is. It needn't be the easiest site. A group's atoms all get the same velocity, and the threshold for a recoil of just one of them could be quite different. A sample was searched again in other functionals. Three thresholds in r²SCAN were checked against electron-beam damage. A threshold's largest part is the energy to free an atom, which was checked by 24 elements' cohesive energies, without zero-point or spin–orbit terms. In r²SCAN those are a mean of 0.36 eV (6%) off, and the differences between elements 0.51 eV (25%), of which 94% have the right sign. The three thresholds meet the marks that were set beforehand, but those differences miss theirs, of 20%, so a comparison between elemental solids is rough."], "members": [{"member": "C from atom 65, with 4 bonds to C", "r²SCAN": 25.0}, {"member": "CH from atom 80, with 3 bonds to C", "r²SCAN": 15.3}]}, {"quantity": "the frozen removal energy, in eV", "methods_and_checks": ["In VASP, on few k-points. The energy to take the kicked atoms far away with every atom frozen, theirs and the slab's, as single points on the r²SCAN structure. The slab and the free atoms are each neutral, and each the lowest that a few starting spins led to. The other methods start from r²SCAN's electronic states, and only rVV10 has long-range dispersion. Nothing relaxes, so it's more than a desorption energy. It can't be measured."], "members": [{"member": "C from atom 65, with 4 bonds to C", "r²SCAN": 15.2, "r²SCAN+rVV10": 15.32, "PBEsol": 16.34, "RPBE": 14.88, "HSE06": 16.01}, {"member": "CH from atom 80, with 3 bonds to C", "r²SCAN": 11.8, "r²SCAN+rVV10": 11.97, "PBEsol": 12.44, "RPBE": 11.07, "HSE06": 12.31}], "agreement": {"margin": 0.1, "all methods": {"on_each_member's_sign": {"agree": 2, "disagree": 0}, "on_each_pair's_order": {"agree": 1, "disagree": 0}}, "r²SCAN+rVV10 against r²SCAN": {"on_each_member's_sign": {"agree": 2, "disagree": 0}, "on_each_pair's_order": {"agree": 1, "disagree": 0}, "mean_difference": 0.145, "mean_absolute_difference_as_percent_of_the_mean_size": 1.1, "mean_absolute_difference_in_changes_between_members_as_percent_of_their_mean_size": 1.5}, "PBEsol against r²SCAN": {"on_each_member's_sign": {"agree": 2, "disagree": 0}, "on_each_pair's_order": {"agree": 1, "disagree": 0}, "mean_difference": 0.89, "mean_absolute_difference_as_percent_of_the_mean_size": 6.6, "mean_absolute_difference_in_changes_between_members_as_percent_of_their_mean_size": 14.7}, "RPBE against r²SCAN": {"on_each_member's_sign": {"agree": 2, "disagree": 0}, "on_each_pair's_order": {"agree": 1, "disagree": 0}, "mean_difference": -0.525, "mean_absolute_difference_as_percent_of_the_mean_size": 3.9, "mean_absolute_difference_in_changes_between_members_as_percent_of_their_mean_size": 12.1}, "HSE06 against r²SCAN": {"on_each_member's_sign": {"agree": 2, "disagree": 0}, "on_each_pair's_order": {"agree": 1, "disagree": 0}, "mean_difference": 0.66, "mean_absolute_difference_as_percent_of_the_mean_size": 4.9, "mean_absolute_difference_in_changes_between_members_as_percent_of_their_mean_size": 8.8}}}]}